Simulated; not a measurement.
{"formula": "VMn", "space_group": "Pm-3m", "property": "Raman spectrum", "method": {"name": "harmonic modes at Γ, from force constants by displacements in r²SCAN", "program": "The DFT code, with our own scripts for the modes and their symmetries", "known_error": "In our tests on 8 metals, half of 23 measured Raman lines were met within 2.1%, but three were 13 to 15% off."}, "notes": ["Scattering by magnons is left out.", "The k-points can move a metal's low modes far: in our tests a denser mesh raised one by half in one metal, and made a large imaginary one real in another.", "The remaining notes are on the crystal's structure and ground state.", "r²SCAN can give a metal moments that are too large, or that the real one lacks, and can choose the wrong order.", "r²SCAN's large moments on V made several metals' volumes over 5% too large in our tests."], "caution": "The crystal's structure or ground state is in some doubt; see the notes after the results.", "values": {"lines_allowed_by_symmetry": 0, "strongest_line_cm-1": null, "strongest_line_percent_of_area": null, "strongest_line_efficiency_1e-9_per_cm_per_sr": 0, "total_efficiency_1e-9_per_cm_per_sr": 0, "lines": [], "optical_modes_by_where_symmetry_allows_them": {"infrared": "T1u"}}, "structure": {"cell": {"a": 2.975}, "sites": [["V", "1a", 0, 0, 0], ["Mn", "1b", 0.5, 0.5, 0.5]], "relaxed_in": "r²SCAN", "starting_structure": "a measured one from the Crystallography Open Database"}, "ground_state": {"method": "r²SCAN", "program": "dft", "energy_above_hull_meV_per_atom": 0, "magnetic_order": "ferrimagnetic"}, "notes_on_the_results": {"notes": ["There is no first-order Raman line. Weaker scattering by pairs of phonons isn't calculated.", "A separate calculation of its harmonic spectrum, by frozen waves, found no imaginary mode at its own wavevectors.", "The remaining notes are on the crystal's structure and ground state.", "Its volume ends 8% larger than in the measured structure from which it began, which is beyond the usual error.", "Learned potentials relaxed some other structures of this formula and put them higher, and DFT didn't calculate them, so one may still be lower."]}, "run_times": {"this_property": ["r²SCAN finite-difference Γ-point phonons with their ground state (2 atoms, 8,788 k-points, spin-polarised): 26 s on 16 vCPUs (AMD EPYC)."]}}